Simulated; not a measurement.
{"formula": "V3Ir", "space_group": "Pm-3n", "property": "sound speeds, the Debye temperature, and rough estimates of the thermal conductivity", "method": {"name": "Christoffel's equation for sound, starting from the crystal as relaxed in vdW-DF3-opt2", "program": "VASP 6.6.1", "run_in": "vdW-DF3-opt2", "by_quantity": ["Debye temperature, longitudinal speed of sound, transverse speed of sound: vdW-DF3-opt2, from the elastic constants"], "in_general": "The elastic constants, from strained cells in the ground state's own method, give the speeds and the Debye temperature. Cahill's model gives the conductivity of a glass, and Slack's formula a rough one for the crystal, with no scattering calculated and the anharmonicity guessed from Poisson's ratio. In our test on 51 measured crystals, with r²SCAN's elastic constants, Slack's was typically off by a factor of 2.6, either way. The ground state's own program gives the stresses. Our own scripts fit the elastic constants to them, and apply the published formulas."}, "values": {"longitudinal_sound_speed_of_a_polycrystal_in_km/s": 6.24, "shear_sound_speed_of_a_polycrystal_in_km/s": 3.42, "Debye_mean_of_the_sound_speeds_in_km/s": 3.8, "highest_sound_speed_in_any_direction_in_km/s": 6.62, "lowest_sound_speed_in_any_direction_in_km/s": 3.12, "acoustic_impedance_of_a_polycrystal_in_MRayl": 66.7, "Debye_temperature_from_the_elastic_constants_in_K": 476, "least_lattice_thermal_conductivity_at_300_K_by_Cahill's_model_in_W/(m_K)": 1.09, "lattice_thermal_conductivity_at_300_K_by_Slack's_formula_in_W/(m_K)": null}, "structure": {"cell": {"a": 4.751}, "sites": [["V", "6c", 0.25, 0, 0.5], ["Ir", "2a", 0, 0, 0]], "relaxed_in": "vdW-DF3-opt2", "starting_structure": "a measured one from the Crystallography Open Database"}, "notes_on_the_results": {"notes": ["Sound, from the elastic constants by VASP's vdW-DF3-opt2: in a polycrystal 6.24 km/s lengthwise and 3.42 in shear, from a bulk modulus of 250 GPa, a shear modulus of 125 GPa and a density of 10.69 g/cm³. Its acoustic impedance is 66.7 MRayl.", "The three waves' speeds in km/s are 6.62, 3.12 and 3.12 along a. Over all directions they range from 3.12 to 6.62.", "Debye temperature: 476 K, from a mean speed of 3.80 km/s, which is over the single crystal's directions and weights the slowest waves most.", "Cahill's model gives 1.09 W/(m K) at 300 K for the conductivity that its lattice would have as a glass, which is roughly the least that it could have.", "In vdW-DF3-opt2 it is a metal, whose electrons carry and scatter heat, so Slack's estimate is left out."]}, "run_times": {"this_calculation": ["The learned potential PET-OMat, finite-difference Hessian to precondition DFT's relaxation, 2 runs (8 atoms): 11 s each on 4 vCPUs (AMD EPYC).", "VASP, vdW-DF3-opt2 relaxation in a fixed cell for the elastic constants, 2 runs (8 atoms, 14×14×14 k-mesh, 3 steps): 16 to 22 min each on 16 vCPUs (AMD EPYC).", "Together these used 10 vCPU-hours."]}}